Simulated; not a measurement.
{"formula": "Cu3PS4", "space_group": "Pmn2_1", "property": "self-trapping of a carrier as a small polaron", "of": {"carrier": "hole"}, "method": {"name": "r²SCAN supercell at one k-point, searched from several distortions in PBEsol, with the carrier's self-interaction avoided by taking its energy from an orbital of the distorted, neutral cell and its forces from a run with a twentieth of it", "program": "VASP 6.6.1, with our DFT code for the permittivities", "known_error": "In 34 cases in oxides and halides, of which only three were free holes, it agreed with measurement on whether a carrier traps itself."}, "notes": ["A starting distortion around a single atom was calculated for Cu and S, and for no other element. A lower state may have been missed, since the starting structures covered two of the three sites of S.", "Only a few of the crystal's bonds and sites were distorted, so a trap elsewhere isn't ruled out.", "The remaining notes are on the crystal's structure and ground state.", "r²SCAN puts Cu's and Ag's filled d levels too high, so such a compound's gap is typically 0.6 to 1.1 eV too narrow, and can close."], "structure": {"cell": {"a": 7.22, "b": 6.291, "c": 6.038}, "sites": [["Cu", "2a", 0, 0.1514, 0], ["Cu", "4b", 0.2471, 0.3248, 0.4924], ["P", "2a", 0, 0.8256, 0.5027], ["S", "2a", 0, 0.1355, 0.6231], ["S", "2a", 0, 0.8213, 0.158], ["S", "4b", 0.2372, 0.668, 0.6183]], "relaxed_in": "r²SCAN", "starting_structure": "a measured one from the Crystallography Open Database"}, "values": {"trapping_energy_eV": 0.0}, "ground_state": {"method": "r²SCAN", "program": "our DFT code", "energy_above_hull_meV_per_atom": 0, "magnetic_order": "none"}, "notes_on_the_results": {"notes": ["The supercell has 64 atoms, and its images lie 11.3 Å apart. In that cell, at one mean-value k-point, away from Γ, VASP relaxed seven starting distortions with PBEsol, in which none bound the hole, and then the likeliest of them with r²SCAN. In r²SCAN, at that k-point, the undistorted cell's highest filled orbital is 67% on Cu and 33% on S, counting only what lies within spheres about the atoms.", "No self-trapped hole was found. From the likeliest starting structure it spread too far to count as localised in both functionals, even when the forces that it exerts on the atoms were artificially increased. So the trapping energy is given as 0. A large polaron, wider than the cell, isn't ruled out."]}, "run_times": {"this_property": ["Our DFT code, r²SCAN single point (16 atoms, 36 k-points): 8 s on 4 vCPUs (AMD EPYC).", "Our DFT code, r²SCAN DFPT Γ-point phonons, permittivity and Born charges with their ground state (16 atoms, 96 k-points, further k-points of its own for the field's response): 80 s on 16 vCPUs (AMD EPYC)."]}}